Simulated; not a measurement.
{"formula": "CoV3O8", "space_group": "P1", "property": "magnetic ground state among collinear orders", "method": {"name": "r²SCAN+U (U = 2.3 eV on Co and 1 eV on V)", "program": "dft", "known_error": "On oxides and halides with a U in our tests, it told rightly whether a magnet has a net moment or is an antiferromagnet in 158 of 184, missed measured ordered moments by 0.3 μB on average, and gave an order to 10 of 11 that really have none. Its competing phases and elements may have used any of our builds. Put on one zero, their energies agreed within 0.13 meV per atom in nine of ten, but about one magnetic run in fifty ended in another state."}, "notes": ["The moments are spins alone, and a site's is that within a sphere whose radius is about 0.4 of its atom's shortest bond.", "A label such as V3 counts that element's sites, in the structure's order.", "In our tests on oxides, the gap in r²SCAN with a U missed measured ones by 0.5 eV on average, and was about as often too wide as too narrow."], "caution": "Some of these results are doubtful; see the notes after them.", "structure": {"cell": {"a": 3.752, "b": 6.313, "c": 6.374, "alpha": 74.2, "beta": 89.79, "gamma": 72.73}, "sites": [["Co", "1a", 0, 0, 0], ["V", "1a", 0.5881, 0.8123, 0.4056], ["V", "1a", 0.758, 0.5973, 0.9858], ["V", "1a", 0.8884, 0.2028, 0.4177], ["O", "1a", 0.0497, 0.8905, 0.359], ["O", "1a", 0.1785, 0.6367, 0.9848], ["O", "1a", 0.4254, 0.1383, 0.3836], ["O", "1a", 0.5544, 0.8855, 0.0694], ["O", "1a", 0.6511, 0.6896, 0.686], ["O", "1a", 0.7465, 0.5054, 0.338], ["O", "1a", 0.8521, 0.307, 0.0508], ["O", "1a", 0.9255, 0.133, 0.6816]], "relaxed_in": "r²SCAN+U (U = 2.3 eV on Co and 1 eV on V)", "starting_structure": "a calculated one from the Alexandria database"}, "values": {"magnetic_order": "ferrimagnetic", "kind_of_order_is_decided_in_this_method": null, "net_moment_μB_per_formula_unit": 1.0, "magnetisation_T": 0.084, "site_moments_μB": {"Co": [2.51, -2.51], "V3": 0.1, "V2": [0.05, -0.05], "V1": 0.73, "O8": [0.0, -0.03], "O6": -0.04, "O5": -0.06, "O2": [0.01, -0.01]}, "list_of_orders_from_another_structure_or_filling": [{"order": "spins opposed in half of the Co–V1 pairs at 3.15 Å, all of the Co–Co pairs at 3.67 Å, all of the V1–V1 pairs at 3.67 Å and none of the Co–V1 pairs at 6.11 Å", "energy_meV_per_magnetic_atom": -3.4}, {"order": "spins opposed in half of the Co–V1 pairs at 3.15 Å, all of the Co–Co pairs at 3.67 Å, all of the V1–V1 pairs at 3.67 Å and all of the Co–V1 pairs at 6.11 Å", "energy_meV_per_magnetic_atom": -3.3}, {"order": "parallel spins", "energy_meV_per_magnetic_atom": 0}]}, "ground_state": {"method": "r²SCAN+U", "program": "dft", "energy_above_hull_meV_per_atom": 46}, "notes_on_the_results": {"notes": ["By their coarse meshes of k-points, the list's energies can be several meV off.", "The runs in the list of orders may have had another structure, spin state or filling of the orbitals than the ground state, so their energies needn't measure the coupling of its spins.", "The crystal's relaxation began in space group Cm with 12 atoms in the primitive cell, and didn't keep that symmetry.", "The crystal lies 46 meV per atom above another structure of this formula, one from the Materials Project in space group Iba2.", "Spins are opposed in half of the Co–V1 pairs at 3.13 Å and in all of the Co–Co pairs at 3.75 Å. The pairs that O bridges at over 140° are V–O–V at 3.75 Å (151°), all parallel.", "This is the lowest state found from 15 collinear starts and from another calculation's result. The list's distances and energies, per magnetic atom, are from rougher runs with fewer k-points, on the structure to which parallel spins first relaxed. The order that ends lowest has half of Co–V1 at 3.15 Å, all of Co–Co at 3.67 Å and none of V1–V1 at 3.67 Å opposed. With the two compared states relaxed and with the full k-points, this state lies 12.6 meV per magnetic atom below parallel spins. The two may differ in their structure, moments or orbitals as well as their order, so that needn't be a coupling of the spins, and the lead may be smaller. The list leaves out further states. The atoms that count as magnetic here are all of the Co and 1/3 of the V.", "Parallel spins end 49 meV per magnetic atom lower from a later start than from an earlier one, which may come from another structure, other moments or another filling of the orbitals.", "The electrons with a U may settle in several states, and this is the lowest that a search found in this cell.", "The search for the ground state also went on from the structure and moments of another calculation of this crystal, which had ended lower than its usual starts, and whose times aren't counted here.", "An antiferromagnet with a longer period may be lower."]}}